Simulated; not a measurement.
{"formula": "Rb2RhF6", "space_group": "P-3m1", "property": "band gap", "method": {"name": "HSE06, without phonons or spin–orbit coupling", "program": "dft", "known_error": "In our one test on a magnet of a 4d or 5d metal HSE06's gap was about 2 eV wider than the measured one, and in 44 magnetic insulators of 3d metals it missed by 0.7 eV on average."}, "notes": ["Whether the gap is direct is judged in the zone of the magnetic cell, which is twice as large as the crystal's primitive cell and folds its bands.", "An atomic sphere holds only a third to three quarters of a 4d or 5d ion's spin.", "The remaining notes are on the crystal's structure and ground state.", "r²SCAN can choose the wrong magnetic order, or give one to a crystal that really has none."], "caution": "The crystal's structure or ground state is in some doubt; see the notes after the results.", "structure": {"cell": {"a": 5.913, "c": 4.778}, "sites": [["Rb", "2d", "1/3", "2/3", 0.2899], ["Rh", "1a", 0, 0, 0], ["F", "6i", 0.1562, 0.8438, 0.7771]], "relaxed_in": "r²SCAN", "starting_structure": "a calculated one from the Materials Project"}, "values": {"band_gap_eV": 2.32, "gap_type": "indirect", "least_direct_gap_eV": 2.39, "sizes_of_the_largest_moments_within_atomic_spheres_μB": {"Rh": 0.63}}, "ground_state": {"method": "r²SCAN", "program": "dft", "energy_above_hull_meV_per_atom": 0, "band_gap_eV": 0.48, "magnetic_order": "antiferromagnetic"}, "notes_on_the_results": {"notes": ["The remaining notes are on the crystal's structure and ground state.", "Learned potentials relaxed some other structures of this formula and put them higher, and DFT didn't calculate them, so one may still be lower.", "The ground state leaves out spin–orbit coupling, which is strong on Rh, and can change or remove the moments, and with them the order and any gap."]}, "run_times": {"this_property": ["HSE06 single point with band energies (18 atoms, 36 k-points, bands at 3 k-points, spin-polarised): 45 s on 16 vCPUs (AMD EPYC)."]}}